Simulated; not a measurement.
{"formula": "ZrAu2", "space_group": "I4/mmm", "property": "relaxed structure and ground state", "method": {"name": "rev-vdW-DF2", "program": "VASP 6.6.1", "in_general": "The crystal is relaxed with density functional theory in VASP, a plane-wave PAW code, using rev-vdW-DF2, a nonlocal van der Waals functional, with spin. DFT starts from a learned potential's guess (PET-MAD or PET-OMat) where that lies near the starting structure, and from the starting structure too where the guess goes far. A few collinear magnetic orders are tried wherever a moment survives, and the relaxation keeps the starting symmetry unless such an order lowers it. All this is at 0 K, for perfectly ordered crystals, without zero-point energy, spin–orbit coupling or a Hubbard U. VASP gives the energies, forces and stresses, and our own optimiser moves the atoms and the cell, with the stress corrected for the finite cutoff."}, "structure": {"cell": {"a": 3.571, "c": 8.799}, "sites": [["Zr", "2a", 0, 0, 0], ["Au", "4e", 0, 0, 0.332]], "relaxed_in": "rev-vdW-DF2", "starting_structure": "a calculated one from the Materials Project", "before_relaxation": {"space_group": "I4/mmm", "cell": {"a": 3.57, "c": 8.831}, "sites": [["Zr", "2a", 0, 0, 0], ["Au", "4e", 0, 0, 0.3317]]}}, "values": {"volume_Å3_per_atom": 18.7, "density_g_per_cm3": 14.36, "formation_energy_eV_per_atom": -0.635, "band_gap_eV": 0.0, "magnetic_order": "none"}, "notes_on_the_results": {"notes": ["Relaxed ZrAu₂: space group I4/mmm, 3 atoms in the primitive cell, 18.70 Å³ per atom, 14.36 g/cm³", "Neighbours: Zr has 10 Au (2 at 2.92 and 8 at 2.93 Å) and 4 Zr at 3.57 Å. Au has 5 Au (4 at 2.91 and 1 at 2.96 Å) and 5 Zr (1 at 2.92 and 4 at 2.93 Å).", "Formation energy: −0.635 eV per atom, from hcp Zr (space group P6_3/mmc) and fcc Au (space group Fm-3m).", "Magnetism: no moments. No lower state came from starting with parallel spins.", "Band gap (rev-vdW-DF2): none, so it is a metal. The density of states at the Fermi level, averaged over about 0.1 eV, is 0.61 per eV per atom."]}, "run_times": {"this_calculation": ["VASP, rev-vdW-DF2 single point, 3 runs (3 atoms, light settings): from 29 s (400 k-points) to 41 s (400 k-points, spin-polarised) on 16 vCPUs, summing to 1.7 min.", "The learned potential PET-OMat, finite-difference Hessian to precondition DFT's relaxation, 2 runs (3 atoms): 9 to 16 s each on 4 vCPUs (AMD EPYC).", "VASP, rev-vdW-DF2 relaxation, 2 runs (3 atoms, 3 steps): 71 s (400 k-points) and 2.2 min (1,944 k-points) on 16 vCPUs (Intel Xeon).", "VASP, rev-vdW-DF2 single point with band energies (3 atoms, 864 k-points, bands at 184 k-points): 47 s on 16 vCPUs (Intel Xeon).", "Together these used 96 vCPU-minutes."]}}